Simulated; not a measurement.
{"formula": "Y8CAs4S3", "space_group": "R-3m", "property": "Bader charges", "method": {"name": "r²SCAN, with Bader's analysis of the density", "program": "our DFT code", "known_error": "In our tests on over 100 crystals, our DFT code's and VASP's mean charges of an element differed by 0.01 e in the median, and by about 0.3 e at most, in perchlorates, where our DFT code's match a calculation with all the electrons."}, "notes": ["Sites are numbered by element in the order of the structure's list, and are given only where an element's atoms differ by 0.05 e or more.", "A Bader charge is not an oxidation state: in a salt it's usually smaller, and in an alloy it also counts how the atoms share the space.", "Our own script averages the atoms' charges, and gives any maximum of the density on a bond between two like atoms of a non-metal or metalloid to those atoms.", "Electrons between the atoms, as in an electride, count as an atom's unless the density has a maximum there."], "values": {"mean_charges_e": {"Y": 1.82, "C": -2.31, "As": -1.87, "S": -1.58}, "charges_of_unlike_sites_e": {"As1": -1.8, "As2": -1.9}, "mean_basin_volumes_Å3": {"Y": 15.2, "C": 24.1, "As": 32.1, "S": 27.8}}, "structure": {"cell": {"a": 7.976, "c": 19.46}, "sites": [["Y", "6c", 0, 0, 0.2499], ["Y", "18h", 0.1566, 0.8434, 0.0783], ["C", "3a", 0, 0, 0], ["As", "3b", 0, 0, 0.5], ["As", "9d", 0.5, 0, 0.5], ["S", "9e", 0.5, 0, 0]], "relaxed_in": "r²SCAN", "starting_structure": "a calculated one from the Alexandria database"}, "ground_state": {"method": "r²SCAN", "program": "our DFT code", "energy_above_hull_meV_per_atom": 61, "magnetic_order": "none"}, "run_times": {"this_property": ["Our DFT code, r²SCAN single point with Bader charges (16 atoms, 676 k-points): 23 s on 16 vCPUs (Intel Xeon)."]}}